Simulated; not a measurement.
{"formula": "RbFe2S3", "space_group": "Cmcm", "property": "Bader charges", "method": {"name": "r²SCAN, with Bader's analysis of the density", "program": "our DFT code", "known_error": "In our tests on over 100 crystals, our DFT code's and VASP's mean charges of an element differed by 0.01 e in the median, and by about 0.3 e at most, in perchlorates, where our DFT code's match a calculation with all the electrons."}, "notes": ["A Bader charge is not an oxidation state: in a salt it's usually smaller, and in an alloy it also counts how the atoms share the space.", "Our own script averages the atoms' charges, and gives any maximum of the density on a bond between two like atoms of a non-metal or metalloid to those atoms.", "The remaining notes are on the crystal's structure and ground state.", "r²SCAN can choose the wrong magnetic order, or give one to a crystal that really has none."], "caution": "The crystal's structure or ground state is in some doubt; see the notes after the results.", "structure": {"cell": {"a": 9.218, "b": 11.472, "c": 5.496}, "sites": [["Rb", "4c", 0, 0.1707, 0.25], ["Fe", "8e", 0.3553, 0, 0], ["S", "4c", 0, 0.6134, 0.25], ["S", "8g", 0.2257, 0.8911, 0.25]], "relaxed_in": "r²SCAN", "starting_structure": "a measured one from the Crystallography Open Database"}, "values": {"mean_charges_e": {"Rb": 0.86, "Fe": 1.0, "S": -0.95}, "mean_basin_volumes_Å3": {"Rb": 28.5, "Fe": 11.7, "S": 31.1}}, "ground_state": {"method": "r²SCAN", "program": "our DFT code", "energy_above_hull_meV_per_atom": 0, "magnetic_order": "antiferromagnetic"}, "notes_on_the_results": {"notes": ["The remaining notes are on the crystal's structure and ground state.", "Without a U, the gap in r²SCAN of a compound with moments on an open d shell can be several times too narrow."]}, "run_times": {"this_property": ["Our DFT code, r²SCAN single point with Bader charges (24 atoms, 64 k-points, spin-polarised): 29 s on 16 vCPUs (AMD EPYC)."]}}